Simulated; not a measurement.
{"formula": "BiAuTe", "space_group": "P3m1", "property": "electric field gradients and quadrupole couplings", "method": {"name": "r²SCAN+rVV10", "program": "dft", "known_error": "These runs use's own PAW data, which differ from the ground state's."}, "notes": ["Spin–orbit coupling is left out, which can move the gradients at and beside Bi, Au and Te. In our tests it moved some heavy elements' by next to nothing, and Bi's in Bi₂Se₃ by over half."], "caution": "Some of these results are doubtful; see the notes after them.", "values": {"sites": {"Bi": {"Vzz_1e21_V_per_m2": 6.26, "asymmetry": 0.0, "Vzz_axis": "along c", "isotope": "209Bi", "quadrupole_coupling_size_MHz": 63.9, "highest_NQR_line_MHz": 10.7}, "Au": {"Vzz_1e21_V_per_m2": 0.75, "asymmetry": 0.0, "isotope": "197Au", "quadrupole_coupling_size_MHz": 9.97, "highest_NQR_line_MHz": 4.98}, "Te": {"Vzz_1e21_V_per_m2": 8.34, "asymmetry": 0.0}}}, "structure": {"cell": {"a": 4.213, "c": 5.228}, "sites": [["Bi", "1a", 0, 0, 0], ["Au", "1b", "1/3", "2/3", 0.2931], ["Te", "1c", "2/3", "1/3", 0.5802]], "relaxed_in": "r²SCAN+rVV10", "starting_structure": "a calculated one from the Alexandria database"}, "ground_state": {"method": "r²SCAN+rVV10", "program": "dft", "energy_above_hull_meV_per_atom": 43, "magnetic_order": "none"}, "notes_on_the_results": {"notes": ["The gradients are for atoms at rest. Vzz is the tensor's principal value of largest size. A coupling is the size of eQVzz/h, for the isotope's tabulated quadrupole moment Q (Stone, IAEA, INDC(NDS)-0833, 2021, and for Bi arXiv:2503.19488).", "At Bi, a coarser mesh of k-points changes the gradient by 6%.", "By Löwdin's projections in the DFT code, Bi's p orbital along the axis of Vzz holds 0.97 electrons, and the two across it 1.02 each on average. These counts move charge from anions to cations, so they compare only between sites with like neighbours, and to about 0.03 electron. In our tests an imbalance of under 0.2 electron followed the gradient poorly.", "The gradient at Au is less sure than the known error says. Those of linear gold(I) were 11 to 38% too small, and those of square-planar gold(III) up to 1.9 mm/s off, most of all where the measured one is near zero.", "At Au and Te, a coarser mesh of k-points may change the gradient by up to a quarter, or by 0.04 × 10²¹ V/m² where it is small."]}, "run_times": {"this_property": ["r²SCAN+rVV10 single point with electric field gradients (3 atoms, 13,122 k-points): 3.1 min on 4 vCPUs (Intel Xeon).", "r²SCAN+rVV10 single point with electric field gradients on a coarser k-mesh as a check (3 atoms, 5,808 k-points): 48 s on 4 vCPUs (Intel Xeon).", "r²SCAN+rVV10 single point (3 atoms, 3,159 k-points): 33 s on 4 vCPUs (AMD EPYC).", "Together these used 18 vCPU-minutes."]}}